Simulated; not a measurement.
{"formula": "CrMnCo2", "space_group": "I4/mmm", "property": "electric field gradients and quadrupole couplings", "method": {"name": "r²SCAN", "program": "dft", "known_error": "In our tests on 74 crystals, none a known magnet or with a U, 83 quadrupole couplings lay typically 10% from the measured ones, but small ones can be far off, and in four salts with nearly degenerate d orbitals Fe's Mössbauer splittings were mostly 1.6 to 3 times too large."}, "notes": ["The gradients are for atoms at rest. Vzz is the tensor's principal value of largest size. A coupling is the size of eQVzz/h, for the isotope's tabulated quadrupole moment Q (Stone, IAEA, INDC(NDS)-0833, 2021).", "The gradients are those of the magnetic state, whose order, uneven filling of the orbitals or slight distortion can give a site a gradient or an asymmetry that the structure's symmetry forbids. Where it makes a site's atoms differ, the largest is given. An NQR line leaves out the hyperfine field of that order, which would split it.", "The remaining notes are on the crystal's structure and ground state.", "r²SCAN puts the magnetic metals Cr, Fe and Co too low in energy beside many of their compounds, so one that has been made can seem unstable, most of all where that element is among its competing phases.", "r²SCAN can give a metal moments that are too large, or that the real one lacks, and can choose the wrong order."], "caution": "Some of these results are doubtful; see the notes after them.", "structure": {"cell": {"a": 3.524, "c": 7.743}, "sites": [["Cr", "2a", 0, 0, 0], ["Mn", "2b", 0, 0, 0.5], ["Co", "4d", 0, 0.5, 0.25]], "relaxed_in": "r²SCAN", "starting_structure": "a calculated one from the Alexandria database"}, "values": {"sites": {"Cr": {"Vzz_1e21_V_per_m2": -2.11, "asymmetry": 0.0, "isotope": "53Cr", "quadrupole_coupling_size_MHz": 7.66, "highest_NQR_line_MHz": 3.83}, "Mn": {"Vzz_1e21_V_per_m2": -1.97, "asymmetry": 0.0, "isotope": "55Mn", "quadrupole_coupling_size_MHz": 15.7, "highest_NQR_line_MHz": 4.71}, "Co": {"Vzz_1e21_V_per_m2": -1.18, "asymmetry": 0.47, "Vzz_axis": "along c", "isotope": "59Co", "quadrupole_coupling_size_MHz": 12.0, "highest_NQR_line_MHz": 2.51}}}, "ground_state": {"method": "r²SCAN", "program": "dft", "energy_above_hull_meV_per_atom": 152, "magnetic_order": "antiferromagnetic"}, "notes_on_the_results": {"notes": ["By Löwdin's projections, Co's d orbitals hold 7.79 electrons, and dxy + dx²−y² − (dxz + dyz)/2 − dz² is −0.05, with z along the axis of Vzz. These counts move charge from anions to cations, so they compare only between sites with like neighbours, and to about 0.03 electron. A positive imbalance makes Vzz more positive, but uneven p orbitals, which aren't counted, often outweigh it.", "At Cr and Mn, a coarser mesh of k-points may change the gradient by up to a quarter, or by 0.04 × 10²¹ V/m² where it is small.", "The remaining notes are on the crystal's structure and ground state.", "Another structure of this formula, one from Alexandria in space group P4/mmm, lies 11 meV per atom below the crystal.", "In its magnetic order, a distortion shifts atoms by up to 0.08 Å, which is averaged out in the structure that is given."]}, "run_times": {"this_property": ["r²SCAN single point with electric field gradients, 2 runs (8 atoms, spin-polarised): 43 s (1,960 k-points) and 85 s (4,046 k-points) on 16 vCPUs (AMD EPYC).", "r²SCAN single point (8 atoms, 968 k-points, spin-polarised): 4.7 min on 4 vCPUs (Intel Xeon).", "Together these used 53 vCPU-minutes."]}}